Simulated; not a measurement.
{"material": "amorphous SiO₂/largely crystalline HfO₂ with an oxide layer of 75% Te and 25% La", "family": "dipole layers between amorphous silica and largely crystalline hafnia", "design": {"dopant": "Te", "codopant": "La", "share": 25}, "added_cations_1e14_per_cm2": {"La": 1.81, "Te": 5.44}, "method": "Learned potentials made this structure. NEP89 quenched the two films, and PET-MAD relaxed them, and then, with every mass set to 25 u, melted the middle of the stack at 5000 K, held it at 3200 K for 4.5 ps, cooled it to 1400 K in 9 ps and then to 100 K, and relaxed it. r²SCAN at 500 eV (PAW, Γ point, dipole correction) then relaxed it for up to 12 steps, towards 0.12 eV/Å. Atoms tagged 0 stayed where the potentials put them, and those tagged 2 moved as one body. The undoped stacks' and crystalline oxides' values were calculated beforehand in the DFT code, with the same PAW files. A threshold shift is the vacuum step of a blank, which is the same stack with a layer of HfO₂, less this stack's.", "check_against_measurements": "This method missed its check: for six elements, differences between mean shifts were 0.32 V off, where 0.25 was allowed and predicting no change gives 0.44. That supports a large change's direction, and not its size. The other quantities are unchecked. No measured shift was compared for Te.", "limits": "There is no silicon channel, gate metal or fixed charge, and the layer was put at the interface by hand. The potentials have no explicit long-range electrostatics. PET-MAD's energies favour large dipoles more than r²SCAN's do, so it probably exaggerates differences between layers. The slab's free faces can set its gap. The melt's height is fixed by an assumed volume for each oxide, which the added thickness mostly repeats.", "note": "This is one small glass. Its step scatters from glass to glass by 0.6 to 1.2 V, depending on the layer, so only the mean of many is a prediction. A state's shares are as the DFT code divides it among the atoms, and another division would give other shares.", "zero_of_the_shifts": "The blank only adds HfO₂ to HfO₂, which should shift nothing, yet its vacuum step lies 0.26 ± 0.05 V from that of the stack with no layer, for an unknown cause. So the zero of these shifts is unsure by about that much, and those from the blank were mostly more negative than the measured ones.", "threshold_shift_of_all_cells_V": {"mean": -0.716, "standard_error": 0.081, "cells": 128, "mean_from_the_stack_with_no_layer": -0.451}, "r2SCAN": {"vacuum_step_hafnia_less_silica_eV": -0.956, "slab_gap_eV": 3.505, "highest_filled_state_shares": {"O": 0.95, "Si": 0.0, "Hf": 0.05, "Te": 0.0, "La": 0.0}, "lowest_empty_state_shares": {"O": 0.45, "Si": 0.01, "Hf": 0.02, "Te": 0.48, "La": 0.04}, "threshold_shift_V": -0.866, "largest_force_left_eV_per_angstrom": 0.453, "dopants": {"La": {"effective_coordination_number": 4.88, "oxygen_bond_angstrom": 2.405, "share_of_its_oxygens_on_Si": 0.09, "share_of_its_oxygens_on_Hf": 0.55}, "Te": {"effective_coordination_number": 3.09, "oxygen_bond_angstrom": 1.902, "share_of_its_oxygens_on_Si": 0.37, "share_of_its_oxygens_on_Hf": 0.37}}, "Si_O_Si_bridges": 45, "oxygens_on_one_Si": 7, "O_O_bonds": 0}, "structure_from_the_learned_potentials": {"cell_angstrom": [10.5, 10.5, 30.0], "elements": "O O Si O O O O O O Si Si Si Si O O Si O Si O O O Si Si O O Si O O Si O O O O Si O Si Si O O Si O O O O O O O O Si O O O Si O O O O Si Si Si Si O Si Si O O O O O Si O O Hf O O Hf O Hf Hf O O O Hf Hf O O Hf O Hf O Hf O O O Hf O Hf O O O O O Hf O O O O O O O O O O O O O O O O Hf O O Hf Hf O O O Hf O O Hf Hf O O O Hf O O Hf Hf O Hf Hf Hf Te Te La O O Te Te O Te O O O Te O O O O O O O La O O", "tags": "11001001010010001110111011101010100111100110100101100101011000010011101021212121212121112222221211111221222211121111211111121122221122221221212211111111111111111111111", "positions_angstrom": [[0.313, 10.249, 12.304], [4.344, 8.506, 9.968], [0.344, 5.976, 6.262], [9.718, 9.804, 5.45], [3.864, 4.588, 10.36], [4.152, 6.838, 7.948], [7.251, 0.693, 5.334], [6.395, 10.214, 14.854], [0.529, 8.757, 7.569], [6.731, 10.213, 11.456], [0.458, 9.596, 8.941], [3.5, 6.407, 6.521], [3.231, 5.595, 11.451], [6.832, 5.11, 6.812], [0.654, 3.058, 7.993], [5.507, 4.121, 6.68], [6.787, 10.381, 9.848], [9.486, 6.32, 12.432], [8.096, 5.579, 9.21], [6.113, 8.684, 7.954], [2.002, 2.074, 10.174], [4.998, 3.562, 9.801], [7.162, 5.524, 10.492], [4.323, 5.068, 6.064], [10.28, 7.346, 11.474], [1.333, 7.769, 11.149], [10.483, 3.656, 10.227], [5.189, 3.599, 8.188], [0.566, 2.158, 9.394], [5.562, 2.706, 5.808], [6.18, 6.768, 10.286], [8.28, 10.356, 7.538], [5.989, 0.919, 12.284], [6.818, 10.139, 8.221], [4.544, 0.043, 5.418], [1.841, 9.99, 12.842], [3.202, 1.668, 11.142], [5.995, 8.836, 11.941], [9.612, 9.482, 9.891], [5.759, 1.071, 5.971], [3.595, 9.379, 7.568], [4.322, 6.689, 12.019], [4.546, 2.066, 10.282], [9.48, 6.137, 7.191], [2.941, 0.182, 11.774], [8.721, 3.647, 7.542], [3.735, 7.748, 5.559], [1.497, 8.844, 9.946], [0.486, 8.895, 5.934], [9.867, 1.439, 10.618], [8.057, 5.813, 11.816], [1.92, 6.02, 6.739], [4.563, 8.34, 8.372], [8.255, 10.242, 12.003], [1.916, 9.595, 5.49], [6.386, 4.089, 10.533], [0.292, 7.362, 5.365], [5.177, 7.713, 11.106], [2.232, 3.385, 13.289], [8.717, 0.44, 6.066], [3.476, 9.358, 5.94], [0.119, 4.393, 5.783], [10.071, 3.192, 6.777], [9.649, 10.414, 11.211], [9.642, 1.796, 6.064], [0.574, 0.648, 8.565], [2.089, 6.428, 10.69], [2.013, 8.387, 12.5], [2.149, 3.364, 14.861], [8.234, 5.179, 7.679], [0.007, 1.204, 17.01], [5.866, 0.78, 7.568], [6.655, 5.827, 23.139], [10.142, 8.258, 20.856], [4.906, 6.94, 22.848], [6.635, 6.796, 19.266], [6.653, 4.454, 24.611], [4.935, 4.129, 20.518], [1.407, 3.163, 24.239], [4.871, 7.98, 19.02], [3.156, 4.454, 24.61], [6.685, 0.272, 20.994], [8.406, 8.413, 24.235], [3.263, 1.548, 19.253], [1.408, 9.668, 22.652], [0.108, 5.599, 16.22], [8.39, 4.138, 20.48], [10.14, 3.025, 20.674], [3.154, 5.827, 23.136], [3.155, 9.704, 24.611], [10.156, 0.58, 23.135], [10.156, 4.456, 24.612], [3.156, 2.013, 24.666], [6.656, 7.263, 24.664], [1.403, 9.386, 20.536], [1.407, 4.418, 22.655], [10.135, 6.808, 19.421], [10.152, 5.546, 20.996], [8.382, 2.739, 18.845], [8.422, 5.483, 18.973], [4.868, 5.485, 19.091], [8.404, 4.418, 22.656], [8.406, 3.163, 24.239], [8.438, 0.242, 19.046], [10.156, 2.015, 24.663], [3.155, 7.262, 24.662], [4.906, 1.692, 22.848], [10.156, 7.266, 24.663], [9.307, 7.056, 13.885], [1.372, 5.428, 18.994], [8.212, 1.992, 15.183], [8.404, 9.668, 22.651], [4.901, 0.261, 19.119], [10.248, 0.33, 20.888], [4.969, 2.763, 18.832], [3.078, 0.326, 20.952], [8.405, 6.942, 22.847], [3.103, 5.546, 20.989], [6.68, 5.546, 20.951], [6.666, 1.467, 19.318], [3.13, 8.285, 20.812], [6.671, 2.998, 20.728], [10.099, 1.576, 19.199], [6.655, 0.577, 23.138], [6.652, 1.187, 17.203], [3.196, 3.014, 20.699], [10.155, 9.706, 24.605], [1.407, 8.413, 24.235], [4.905, 9.665, 22.654], [1.407, 1.694, 22.848], [8.409, 9.37, 20.521], [1.42, 4.109, 20.535], [4.907, 4.416, 22.653], [6.656, 2.013, 24.664], [6.656, 9.704, 24.61], [4.906, 8.411, 24.237], [6.671, 8.263, 20.732], [8.405, 1.694, 22.847], [3.155, 0.577, 23.139], [3.155, 6.827, 19.351], [1.405, 6.943, 22.846], [4.903, 9.365, 20.549], [10.155, 5.828, 23.139], [4.907, 3.162, 24.237], [1.558, 0.146, 16.748], [9.781, 3.238, 11.917], [6.584, 3.513, 16.39], [5.444, 2.418, 14.681], [2.591, 4.87, 12.735], [7.861, 0.383, 15.975], [4.716, 6.577, 16.134], [3.403, 2.481, 12.57], [9.012, 6.406, 15.691], [3.155, 6.659, 17.206], [1.437, 2.758, 18.889], [0.879, 2.614, 12.718], [5.008, 0.804, 13.955], [7.995, 4.936, 15.224], [8.458, 7.955, 18.96], [1.338, 7.936, 19.022], [4.519, 4.722, 16.014], [2.062, 10.414, 14.371], [2.919, 1.409, 17.044], [10.316, 4.962, 12.678], [1.989, 4.236, 16.845], [1.512, 0.144, 18.861], [6.329, 6.561, 17.127]]}, "structure_after_r2SCAN": {"cell_angstrom": [10.5, 10.5, 30.0], "elements": "O O Si O O O O O O Si Si Si Si O O Si O Si O O O Si Si O O Si O O Si O O O O Si O Si Si O O Si O O O O O O O O Si O O O Si O O O O Si Si Si Si O Si Si O O O O O Si O O Hf O O Hf O Hf Hf O O O Hf Hf O O Hf O Hf O Hf O O O Hf O Hf O O O O O Hf O O O O O O O O O O O O O O O O Hf O O Hf Hf O O O Hf O O Hf Hf O O O Hf O O Hf Hf O Hf Hf Hf Te Te La O O Te Te O Te O O O Te O O O O O O O La O O", "tags": "11001001010010001110111011101010100111100110100101100101011000010011101021212121212121112222221211111221222211121111211111121122221122221221212211111111111111111111111", "positions_angstrom": [[0.35, 10.312, 12.225], [4.364, 8.497, 9.971], [0.344, 5.976, 6.262], [9.718, 9.804, 5.45], [3.924, 4.583, 10.385], [4.152, 6.838, 7.948], [7.251, 0.693, 5.334], [6.71, 10.393, 14.626], [0.529, 8.757, 7.569], [6.754, 10.232, 11.444], [0.458, 9.596, 8.941], [3.5, 6.407, 6.521], [3.286, 5.591, 11.464], [6.832, 5.11, 6.812], [0.654, 3.058, 7.993], [5.507, 4.121, 6.68], [6.818, 10.372, 9.837], [9.55, 6.371, 12.387], [8.124, 5.578, 9.213], [6.113, 8.684, 7.954], [2.034, 2.068, 10.12], [5.047, 3.567, 9.796], [7.202, 5.529, 10.502], [4.323, 5.068, 6.064], [10.309, 7.317, 11.329], [1.36, 7.744, 11.08], [10.587, 3.691, 10.241], [5.189, 3.599, 8.188], [0.574, 2.172, 9.392], [5.562, 2.706, 5.808], [6.216, 6.771, 10.303], [8.28, 10.356, 7.538], [5.973, 0.952, 12.184], [6.818, 10.139, 8.221], [4.544, 0.043, 5.418], [1.894, 10.011, 12.654], [3.266, 1.638, 11.024], [6.035, 8.844, 11.945], [9.617, 9.491, 9.888], [5.759, 1.071, 5.971], [3.595, 9.379, 7.568], [4.353, 6.711, 12.041], [4.603, 2.05, 10.186], [9.48, 6.137, 7.191], [3.007, 0.135, 11.607], [8.721, 3.647, 7.542], [3.735, 7.748, 5.559], [1.527, 8.839, 9.906], [0.486, 8.895, 5.934], [9.84, 1.492, 10.56], [8.104, 5.823, 11.827], [1.92, 6.02, 6.739], [4.563, 8.34, 8.372], [8.281, 10.286, 11.999], [1.916, 9.595, 5.49], [6.432, 4.091, 10.532], [0.292, 7.362, 5.365], [5.213, 7.725, 11.108], [2.306, 3.311, 13.206], [8.717, 0.44, 6.066], [3.476, 9.358, 5.94], [0.119, 4.393, 5.783], [10.071, 3.192, 6.777], [9.648, 10.476, 11.165], [9.642, 1.796, 6.064], [0.574, 0.648, 8.565], [2.154, 6.411, 10.68], [2.002, 8.392, 12.446], [2.344, 3.206, 14.775], [8.234, 5.179, 7.679], [0.614, 1.219, 16.404], [5.866, 0.78, 7.568], [7.386, 5.957, 22.475], [10.862, 8.403, 20.146], [5.637, 7.071, 22.184], [7.337, 6.975, 18.666], [7.384, 4.584, 23.947], [5.648, 4.281, 19.847], [2.138, 3.294, 23.575], [5.598, 8.174, 18.385], [3.888, 4.584, 23.946], [7.407, 0.422, 20.34], [9.137, 8.544, 23.57], [3.969, 1.66, 18.514], [2.139, 9.799, 21.988], [0.55, 6.379, 16.36], [9.136, 4.304, 19.813], [10.926, 3.167, 20.002], [3.886, 5.957, 22.472], [3.886, 9.834, 23.947], [10.887, 0.711, 22.471], [10.887, 4.587, 23.947], [3.887, 2.144, 24.001], [7.387, 7.393, 24.0], [2.115, 9.538, 19.907], [2.138, 4.548, 21.991], [10.88, 6.967, 18.671], [10.858, 5.692, 20.273], [9.138, 2.915, 18.253], [9.051, 5.654, 18.297], [5.585, 5.647, 18.402], [9.135, 4.549, 21.992], [9.137, 3.293, 23.574], [9.155, 0.402, 18.406], [10.887, 2.145, 23.999], [3.886, 7.393, 23.997], [5.637, 1.822, 22.184], [10.887, 7.396, 23.998], [9.45, 7.244, 13.761], [2.181, 5.635, 18.418], [8.56, 2.199, 14.203], [9.135, 9.798, 21.987], [5.67, 0.453, 18.434], [10.924, 0.468, 20.271], [5.711, 2.96, 18.085], [3.845, 0.476, 20.257], [9.136, 7.073, 22.183], [3.879, 5.674, 20.346], [7.384, 5.696, 20.298], [7.426, 1.64, 18.681], [3.873, 8.448, 20.21], [7.382, 3.161, 20.065], [10.828, 1.699, 18.546], [7.386, 0.708, 22.474], [7.509, 1.528, 16.568], [3.935, 3.13, 19.984], [10.886, 9.837, 23.94], [2.138, 8.544, 23.571], [5.636, 9.795, 21.99], [2.138, 1.825, 22.184], [9.142, 9.515, 19.868], [2.179, 4.231, 19.875], [5.638, 4.546, 21.989], [7.388, 2.143, 24.0], [7.387, 9.834, 23.946], [5.637, 8.541, 23.573], [7.393, 8.417, 20.106], [9.136, 1.824, 22.183], [3.886, 0.708, 22.475], [3.899, 7.032, 18.763], [2.136, 7.073, 22.182], [5.633, 9.567, 19.892], [10.886, 5.959, 22.475], [5.638, 3.292, 23.573], [2.072, 0.036, 16.172], [9.83, 3.324, 11.91], [6.923, 3.814, 15.936], [5.651, 2.603, 14.439], [2.647, 4.844, 12.746], [8.458, 0.673, 15.192], [5.313, 7.015, 15.463], [3.452, 2.438, 12.449], [9.306, 6.723, 15.642], [3.814, 7.014, 16.594], [2.216, 2.993, 18.107], [0.899, 2.634, 12.692], [5.199, 0.916, 13.96], [8.797, 5.003, 15.227], [9.151, 8.117, 18.284], [2.108, 8.133, 18.396], [5.048, 5.199, 15.157], [2.171, 10.542, 14.147], [3.641, 1.066, 16.369], [10.388, 5.024, 12.676], [2.486, 4.778, 16.262], [2.132, 0.38, 18.332], [6.911, 6.779, 16.453]]}, "run_times": ["melt and quench of 2 cells with the learned potential PET-MAD, 64 runs (167 atoms): 2,096 to 5,328 s each on 4 vCPUs (AMD EPYC, Intel Xeon).", "r²SCAN relaxation, 128 runs (167 atoms): 142 to 1,165 s each on 16 vCPUs (AMD EPYC, Intel Xeon).", "HSE06 single point, 4 runs (167 atoms): 651 to 1,505 s each on 16 vCPUs (AMD EPYC, Intel Xeon)."]}